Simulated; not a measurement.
{"formula": "TaZn2", "space_group": "P6_3/mmc", "property": "thermal expansion", "method": {"name": "the quasi-harmonic approximation to first order (Grüneisen's relation), by finite displacements in r²SCAN", "program": "The DFT code for the forces and stresses, with our own scripts for the phonons and their sums", "known_error": "In our test of r²SCAN on 24 metals, mostly elements, the mean coefficient near 300 K was typically 10% from the measured one, and nine in ten were within 27%, while along an axis r²SCAN and PBEsol differed by up to 7 × 10⁻⁶/K in seven metals, and by 17 in a layered one."}, "notes": ["The phonons are frozen waves at one special wavevector, in a supercell of 24 atoms, with the crystal pulled and pushed by up to 0.8%.", "The modes and the stiffness are kept as at 0 K, so above 300 K a real crystal's coefficient usually rises further than these do.", "The full quasi-harmonic approximation, which lets the crystal soften as it swells, is no surer than the first order. Here the full approximation takes each frequency as a straight line in the strain. In our test on seven cubic crystals, a fifth to a third of its rise over the first-order value came from that simplification.", "In our test, a finer set of wavevectors typically moved the Grüneisen parameter of a group of modes by under 0.1, but by up to 0.4, and its mean frequency by up to 6%.", "The listed modes are at the volume of 0 K, and their Grüneisen parameters are for pressure from all sides. A single mode's is less sure than a group's, above all at a low frequency.", "In a metal the axes are much less sure than their mean.", "Left out are defects, melting and other changes of phase, and any anharmonicity beyond the modes' shift with strain.", "A mean coefficient is over the directions, and at one temperature unless a range is named. The bulk moduli are Reuss's bound. Those at 0 and 300 K are the static lattice's at those temperatures' volumes, so they have only the softening that comes from swelling. The modes are grouped by frequency, and their Grüneisen parameters are weighted by heat capacity. Those, the thermal pressures and any compliances are at the volume of 0 K with zero-point motion, and the mean coefficient is the thermal pressure over three times the modulus there.", "The values leave out spin–orbit coupling."], "values": {"mean_linear_expansion_at_300_K_1e-6_per_K": 10.3, "expansion_by_axis_at_300_K_1e-6_per_K": {"a": 10.0, "b": 10.0, "c": 10.9}, "thermal_pressure_by_axis_at_300_K_MPa_per_K": {"a": 5.0, "b": 5.0, "c": 5.3}, "compliances_at_0_K_per_TPa": {"S11 + S12": 3.07, "S13": -0.99, "S33": 3.86}, "mean_linear_expansion_by_temperature_1e-6_per_K": {"100 K": 7.0, "200 K": 9.6, "300 K": 10.3, "400 K": 10.5, "500 K": 10.7, "700 K": 10.8, "1000 K": 11.0, "1300 K": 11.1}, "mean_linear_expansion_from_300_to_1000_K_1e-6_per_K": 10.8, "fully_quasi_harmonic_expansion_at_300_K_1e-6_per_K": 10.8, "electrons_part_of_expansion_1e-6_per_K": 0.1, "mean_gruneisen_parameter_at_300_K": 1.87, "mean_frequency_by_third_of_the_modes_cm-1": {"lowest": 113, "middle": 150, "highest": 230}, "gruneisen_parameter_by_third_of_the_modes": {"lowest": 1.9, "middle": 1.9, "highest": 1.8}, "part_of_mean_expansion_by_third_of_the_modes_1e-6_per_K": {"lowest": 3.6, "middle": 3.5, "highest": 3.1}, "thermal_pressure_at_300_K_MPa_per_K": 5.1, "zero_point_swelling_percent_of_volume": 0.38, "volume_at_300_K_Å3_per_atom": 14.7, "density_at_300_K_g_per_cm3": 11.74, "static_bulk_modulus_GPa": 167, "bulk_modulus_at_0_K_GPa": 165, "bulk_modulus_at_300_K_GPa": 161, "heat_capacity_at_constant_pressure_at_300_K_J_per_K_mol_atoms": 24.3, "specific_heat_at_300_K_J_per_g_K": 0.234, "electrons_part_of_heat_capacity_J_per_K_mol_atoms": 0.3, "calculated_wavevectors": [{"at": "L", "modes_as_cm-1_and_gruneisen_parameter": [[99, 1.9], [99, 1.9], [106, 2.0], [106, 2.0], [108, 1.6], [108, 1.6], [112, 1.8], [112, 1.8], [125, 2.1], [125, 2.1], [125, 2.1], [125, 2.1], [128, 2.1], [128, 2.1], [134, 1.8], [134, 1.8], [142, 1.6], [142, 1.6], [150, 2.0], [150, 2.0], [164, 2.1], [164, 2.1], [184, 2.01], [184, 2.01], [196, 2.01], [196, 2.01], [203, 1.94], [203, 1.94], [211, 1.68], [211, 1.68], [221, 1.76], [221, 1.76], [258, 1.67], [258, 1.67], [289, 1.65], [289, 1.65]]}]}, "structure": {"cell": {"a": 5.01, "c": 8.03}, "sites": [["Ta", "4f", "1/3", "2/3", 0.0679], ["Zn", "2a", 0, 0, 0], ["Zn", "6h", 0.8276, 0.6552, 0.25]], "relaxed_in": "r²SCAN", "starting_structure": "a calculated one from the Materials Project"}, "ground_state": {"method": "r²SCAN", "program": "dft", "energy_above_hull_meV_per_atom": 0, "magnetic_order": "none"}, "notes_on_the_results": {"notes": ["The wavevectors were chosen by the learned potentials PET-OMAD and PET-MAD, which give 11.5 and 10.7 × 10⁻⁶/K for the mean coefficient at 300 K, on structures that the potentials relaxed and DFT didn't. In our tests such a set typically missed a denser one's mean coefficient by 1%, and one time in ten by 4%, and an axis by three times as much.", "No mode at these wavevectors has a negative Grüneisen parameter.", "In DFT the crystal has no imaginary mode at the wavevectors that were calculated for these numbers, near the volume that zero-point motion gives it. The electrons are smeared by 0.25 eV, which can hide an instability that comes from states near the Fermi level. The crystal is stable throughout the zone in the learned potentials PET-OMAD, PET-MAD and PET-OMat, on structures that the potentials relaxed and DFT didn't.", "A separate calculation of its harmonic spectrum, by frozen waves, found no imaginary mode at its own wavevectors."]}, "run_times": {"this_property": ["The learned potential PET-OMAD, relaxation, and quasi-harmonic phonons in supercells (12-atom unit cell): 74 s on 4 vCPUs (AMD EPYC).", "The learned potential PET-MAD, relaxation, and quasi-harmonic phonons in supercells (12-atom unit cell): 87 s on 4 vCPUs (AMD EPYC).", "The learned potential PET-OMat, relaxation, and quasi-harmonic phonons in supercells (12-atom unit cell): 72 s on 4 vCPUs (AMD EPYC).", "r²SCAN single point, 14 runs (12 atoms, 486 k-points): 24 to 26 s each on 4 vCPUs (Intel Xeon), summing to 5.8 min.", "r²SCAN single point, 24 runs (24 atoms, 96 k-points): 19 to 73 s each on 16 vCPUs, summing to 16 min.", "Together these used 5.0 vCPU-hours."]}}